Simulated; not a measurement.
{"formula": "Cs3Sr2NpO6", "space_group": "C2/m", "property": "magnetic ground state among collinear orders", "method": {"name": "r²SCAN", "program": "dft", "known_error": "On compounds of Ce, Yb and the actinides in our tests, it told rightly whether a magnet has a net moment or is an antiferromagnet in 29 of 41, and gave moments to 30 of 43 that have no magnetic order."}, "notes": ["The moments are spins alone, and a site's is that within a sphere whose radius is about 0.4 of its atom's shortest bond.", "A label such as O2 counts that element's sites, in the structure's order.", "The values with spin–orbit coupling rest on a further run, with no atom moved and the spins started along c. All the others leave it out. A small change in an actinide's spin doesn't show that the coupling matters little.", "A partly filled 5f shell has several states in r²SCAN, and a calculation can end in one that is up to 0.1 eV per atom above the lowest, with another gap and another ranking of the magnetic orders.", "The moments on neptunium are the spins alone, without the orbital moment, which opposes the spin and is usually as large or larger. The real moments on neptunium, and their order, may be quite different, or they may vanish.", "r²SCAN puts the filled 5f levels of neptunium too high and the empty ones too low, so the real gap may be much wider than r²SCAN's, as it was by 1.5 to 2 eV in our tests of three dioxides."], "caution": "Some of these results are doubtful; see the notes after them.", "values": {"magnetic_order": "ferromagnetic", "kind_of_order_is_decided_in_this_method": false, "net_moment_μB_per_formula_unit": 2.0, "magnetisation_T": 0.096, "site_moments_μB": {"Np": 1.84, "O2": -0.05}, "with_spin_orbit": {"sizes_of_spin_moments_μB": {"Np": 1.69}, "net_spin_moment_μB_per_formula_unit": 1.86}, "without_it_on_the_same_k_points": {"sizes_of_spin_moments_μB": {"Np": 1.84}, "net_spin_moment_μB_per_formula_unit": 2.0}, "list_of_orders": [{"order": "parallel spins", "energy_meV_per_magnetic_atom": 0}, {"order": "spins opposed in half of the Np–Np pairs at 6.38 Å and none at 7.15 Å", "energy_meV_per_magnetic_atom": 0.1}, {"order": "spins opposed in all of the Np–Np pairs at 6.38 Å and all at 7.15 Å", "energy_meV_per_magnetic_atom": 0.2}, {"order": "spins opposed in half of the Np–Np pairs at 6.38 Å and all at 7.15 Å", "energy_meV_per_magnetic_atom": 0.2}]}, "structure": {"cell": {"a": 6.418, "b": 11.036, "c": 7.152, "beta": 107.36}, "sites": [["Cs", "2a", 0, 0, 0], ["Cs", "4g", 0, 0.3318, 0], ["Sr", "4h", 0, 0.1643, 0.5], ["Np", "2d", 0, 0.5, 0.5], ["O", "4i", 0.264, 0, 0.6793], ["O", "8j", 0.1979, 0.3576, 0.6676]], "relaxed_in": "r²SCAN", "starting_structure": "a calculated one from the Alexandria database"}, "ground_state": {"method": "r²SCAN", "program": "dft", "energy_above_hull_meV_per_atom": 3}, "notes_on_the_results": {"notes": ["By their coarse meshes of k-points, the list's energies can be several meV off.", "The lowest orders that were compared lie within 1 meV per magnetic atom of each other, so in this method the crystal would order only below about 10 K, if at all, unless other pairs of spins couple more strongly.", "The magnetic order is undecided, since the lowest states are too close to rank with confidence. One of them has opposed spins and no net moment, and the values are for another.", "This is the lowest state found from seven collinear starts. The list's distances and energies, per Np, are from rougher runs with fewer k-points, on the structure relaxed from parallel spins. With the full k-points, and relaxed only where that promised a gain, the best other state lies 0.1 meV per Np higher. The gap depends on the order: in r²SCAN and on the same k-points, another state, with opposed spins and no net moment, has a gap that is 0.08 eV wider. The list leaves out further states, from +0.2 up."]}}